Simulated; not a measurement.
{"formula": "Ho2RhIn8", "space_group": "P4/mmm", "property": "orbital make-up of the electronic states", "method": {"name": "r²SCAN, with Löwdin's projections of the states", "program": "our DFT code", "known_error": "In our tests on 61 crystals, our DFT code and VASP agreed within 0.05 eV on a centre and 1 point on a share nine times in ten, but another choice of orbitals often changes a share by 10 to 60% of itself, and typically moves a centre by 0.1 eV, or by 0.3 for an early metal's d and 0.7 for a metal's p."}, "notes": ["Our DFT code projects the states on free atoms' orbitals, made orthogonal by Löwdin's method, and our own script averages over energy, so counts and shares are approximate.", "A shell's centre is the mean energy of the middle 80% of its filled states, over all its element's atoms, and its marks are the means around their 10% and 90% points. Its count includes its share of the bonds, so a formally empty shell has one too.", "Energies are from the Fermi level, and states are counted down to −12 eV, or −17 for Ho 5d, In 5s and In 5p. A shell may have gaps between its marks, so its centre is a mean and needn't be a level. Weight in a distant band can pull a mark far out, and the centre too.", "Densities of states are of both spins, and are converged to about 5%, except beside narrow peaks and in dips. Those at the Fermi level are averaged over about 0.1 eV, so beside a steep edge they take in its tail.", "The rest of the states lies in shells that aren't named, such as most elements' outer s, or in no orbital, as between the atoms. Most metals' empty p shells aren't projected on, so their neighbours' counts and shares take in part of that weight.", "The d shell of Ho is wide enough to take in part of the neighbours' states, so its weight in the filled states and at the Fermi level can be too high.", "These states are calculated without spin–orbit coupling, which would split In 5p.", "The remaining notes are on the crystal's structure and ground state.", "Ho is calculated as trivalent, with its 4f electrons held in the core, so their moment and levels are left out. Its PAW file is pslibrary's, regenerated with an added f projector that was set by agreement with VASP."], "values": {"filled_shells": {"Ho 5d": {"electrons_per_atom": 2.4, "centre_eV": -2.42, "lower_mark_eV": -6.2, "upper_mark_eV": -0.5}, "Rh 4d": {"electrons_per_atom": 8.5, "centre_eV": -2.59, "lower_mark_eV": -4.2, "upper_mark_eV": -1.3}, "In 5s": {"electrons_per_atom": 1.1, "centre_eV": -5.85, "lower_mark_eV": -8.7, "upper_mark_eV": -2.3}, "In 5p": {"electrons_per_atom": 2.0, "centre_eV": -3.37, "lower_mark_eV": -7.5, "upper_mark_eV": -0.8}}, "states_at_the_fermi_level_per_eV_per_atom": 0.36, "mean_states_per_eV_per_atom_in_ranges_from_the_fermi_level": {"−1.5 to 0 eV": 0.42, "−0.3 to 0 eV": 0.32, "0 to 0.3 eV": 0.38, "0 to 1.5 eV": 0.41}, "shares_at_the_fermi_level_percent": {"In 5p": 46, "Ho 5d": 23, "In 5s": 17, "Rh 4d": 10, "the rest": 4}, "states_at_the_fermi_level_per_eV_per_atom_of_its_element": {"Ho 5d": 0.45, "Rh 4d": 0.39, "In 5s": 0.085, "In 5p": 0.23}}, "structure": {"cell": {"a": 4.605, "c": 12.014}, "sites": [["Ho", "2g", 0, 0, 0.3098], ["Rh", "1a", 0, 0, 0], ["In", "2e", 0, 0.5, 0.5], ["In", "2h", 0.5, 0.5, 0.3081], ["In", "4i", 0, 0.5, 0.1237]], "relaxed_in": "r²SCAN", "starting_structure": "a calculated one from the Open Quantum Materials Database"}, "ground_state": {"method": "r²SCAN", "program": "our DFT code", "energy_above_hull_meV_per_atom": 0, "magnetic_order_without_4f_moments": "none"}, "notes_on_the_results": {"notes": ["Within 1.5 eV of the Fermi level the density of states, per eV and atom and averaged over about 0.1 eV, is highest (0.64) at the lower end of that range. Within 1.5 eV of the Fermi level it is lowest (0.29) at −0.25 eV."]}, "run_times": {"this_property": ["Our DFT code, r²SCAN single point with density of states (11 atoms, 192 k-points, 1,176-point k-mesh for the density of states): 25 s on 16 vCPUs (AMD EPYC)."]}}